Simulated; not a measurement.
{"formula": "Ge8Se7S", "space_group": "P-1", "property": "point defect", "of": {"defect": "F on S's site"}, "method": {"name": "HSE06 supercell at one k-point, with the atoms relaxed from where r²SCAN+rVV10 left them after a search in PBEsol, and corrected for its size, with r²SCAN+rVV10's changes of energy in a larger supercell of 192 atoms", "program": "VASP 6.6.1, with our DFT code for the band gap and the permittivities, and pydefect 0.10.1 for the correction", "known_error": "Twenty donors' levels were 0.13 eV from measured ones on average, but the eight deeper than 0.1 eV were 0.3 off and the worst 1.2; those tests had no larger supercell and no relaxation in the hybrid."}, "notes": ["Charges from +1 to −1 were calculated, in a supercell of 96 atoms whose images lie 12.4 Å apart. There, at one mean-value k-point, away from Γ, VASP relaxed twelve defect structures with PBEsol, and then, with r²SCAN+rVV10, the best at each charge that the defect held. A relaxation stops, often at its first step in the second functional, once it is predicted to gain under 4 meV more in the first or 8 meV in the second, and that gain is counted. One that runs out of steps may have up to 50 meV left. The size correction (after Kumagai and Oba) uses a static permittivity of 17 to 22 by axis.", "Only the nearest neighbours are listed, so longer bonds may be left out."], "caution": "The crystal's structure or ground state is in some doubt; see the notes after the results.", "structure": {"cell": {"a": 8.805, "b": 8.805, "c": 11.539, "alpha": 73.81, "beta": 73.65, "gamma": 62.17}, "sites": [["Ge", "2i", 0.088, 0.2162, 0.1227], ["Ge", "2i", 0.0898, 0.4721, 0.6256], ["Ge", "2i", 0.1533, 0.0244, 0.8768], ["Ge", "2i", 0.1587, 0.7781, 0.3762], ["Ge", "2i", 0.3332, 0.7267, 0.6297], ["Ge", "2i", 0.3495, 0.4641, 0.1214], ["Ge", "2i", 0.4004, 0.2845, 0.8785], ["Ge", "2i", 0.409, 0.0274, 0.3754], ["Se", "2i", 0.0305, 0.5211, 0.1459], ["Se", "2i", 0.1023, 0.0964, 0.3512], ["Se", "2i", 0.1471, 0.1537, 0.6481], ["Se", "2i", 0.2808, 0.7701, 0.1469], ["Se", "2i", 0.358, 0.3437, 0.3496], ["Se", "2i", 0.3936, 0.4076, 0.6505], ["Se", "2i", 0.4698, 0.9778, 0.8529], ["S", "2i", 0.2156, 0.7361, 0.8467]], "relaxed_in": "r²SCAN+rVV10", "starting_structure": "an ordered model of a disordered alloy, made by putting other elements into a structure from the Materials Project or the Crystallography Open Database and relaxing it with the learned potential PET-OMat"}, "values": {"host_band_gap_eV": 1.42, "stable_charges": [1, -1], "transition_levels": [{"charges": "+1/-1", "above_valence_band_eV": 1.04, "below_conduction_band_eV": 0.38}]}, "ground_state": {"method": "r²SCAN+rVV10", "program": "our DFT code", "energy_above_hull_meV_per_atom": 30, "magnetic_order": "none"}, "notes_on_the_results": {"notes": ["VASP then relaxed the perfect cell and three of the defect's structures in HSE06, on the same lattice but without dispersion forces. The perfect cell's atoms moved by up to 0.02 Å, which gained 0.02 eV, and the defect's structures were given the same moves beforehand. The valence-band top is the perfect cell's highest level, moved by r²SCAN's step from its k-point to the true top. The gap of 1.42 eV is HSE06's by our DFT code on r²SCAN's structure, plus the 0.01 eV by which relaxing widened it at the cell's k-point.", "With r²SCAN+rVV10, VASP also relaxed the states that are stable or nearly so in a larger supercell, of 192 atoms whose images lie 16.4 Å apart, and corrected them likewise. That changed their energies by −0.02 eV at +1, −0.02 eV at 0 and −0.03 eV at −1. HSE06 wasn't run in that cell, and its energies at those charges are given the same changes.", "As the Fermi level rises through the gap, the defect's charge goes from +1 to −1. (+1/−1) lies 1.04 eV above the valence-band top and 0.38 eV below the conduction-band bottom. It takes more than one electron at once (negative U), and there the charge 0 lies 0.11 eV higher.", "Counting from the valence-band top, the study from r²SCAN+rVV10's energies, in HSE06's gap of 1.41 eV on r²SCAN's structure, has (+1/−1) at 0.93 eV.", "At a charge of +1, it has 2 Ge at 2.04 to 2.09 Å, where S had 3 Ge at 2.43 Å (of which 1 Ge is now 3.71 Å away), and lies 0.8 Å off the site, and one Ge atom has moved 0.9 Å away from the defect's site. At a charge of −1, it has 1 Ge at 1.87 Å, where S had 3 Ge at 2.43 Å (of which 2 Ge are now 3.00 to 3.37 Å away), and lies 0.9 Å off the site, and one Ge atom has moved 1.0 Å off its site.", "The defect's own relaxation in HSE06 gained 0.02 eV at +1, 0.02 eV at 0 and 0.02 eV at −1.", "The following capture's numbers are only for information, and aren't settled, since one of its two states isn't counted as stable. At a charge of −1 the defect can capture a hole from the valence-band top, which frees 0.93 eV. The atoms then move, by 11.0 amu^½ Å in mass-weighted distance, and give 0.38 eV to phonons, so the emission peaks at 0.55 eV. Of that relaxation, 0.04 eV is the correction for the cell's size, mostly for the ions' polarisation beyond it. The motion and its forces are only those within the cell. By the forces that set off that motion, the phonons' mean energy is 12 meV, and so the Huang–Rhys factor is 32. That makes the band 0.16 eV wide at half its height in the cold, and 0.33 eV at 300 K. The two states' parabolas cross 0.20 eV up, which is the classical barrier to capture without light. Any error in HSE06's gap passes into these energies. This capture is at the level (0/−1), 0.93 eV above the valence-band top and 0.49 eV below the conduction-band bottom. That isn't among the levels above, since the state at a charge of 0 misses being stable by 0.11 eV where it comes nearest. In that state, with one unpaired electron and 50% of the atoms' spin on one Ge, it has 2 Ge at 1.97 to 2.14 Å, where S had 3 Ge at 2.43 Å (of which 1 Ge is now 3.22 Å away), and lies 0.9 Å off the site.", "The remaining notes are on the crystal's structure and ground state.", "At its size, the gap in r²SCAN+rVV10 is typically 20 to 40% too narrow, by our tests, and can be under half the real one."]}, "run_times": {"this_property": ["Our DFT code, r²SCAN single point, 2 runs (32 atoms): 56 s (18 k-points) and 95 s (60 k-points) on 4 vCPUs (Intel Xeon).", "Our DFT code, r²SCAN single point with band energies (32 atoms, 18 k-points, bands at 68 k-points): 4 s on one H100 GPU.", "Our DFT code, r²SCAN single point with band energies, 2 runs (32 atoms): 54 s (32 k-points, bands at 4 k-points) and 77 s (18 k-points, bands at 52 k-points) on 4 vCPUs (Intel Xeon 6975P-C).", "Our DFT code, HSE06 single point with band energies (32 atoms, 12 k-points, bands at 9 k-points): 14 min on 32 vCPUs (Intel Xeon).", "Our DFT code, r²SCAN DFPT Γ-point phonons, permittivity and Born charges with their ground state (32 atoms, 48 k-points, 100-point k-mesh for the density and further k-points of its own for the field's response): 9.6 min on 32 vCPUs (AMD EPYC).", "pydefect, finite-size charge corrections, 16 runs: 2 to 4 s each on 4 vCPUs, summing to 40 s.", "Its runs, timed or not, include those on the perfect crystal, and the semilocal search for the defect's structures."]}}